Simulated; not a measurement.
{"material": "amorphous Sc₀.₈Y₀.₂O₁.₅ on SiGe₃", "family": "amorphous insulators on silicon, germanium and other cubic channels", "design": {"channel": "SiGe3", "host": "Sc", "guest": "Y", "share": 0.2, "nitrogen": 0}, "what": "one periodic stack of amorphous Sc₀.₈Y₀.₂O₁.₅ and SiGe₃(001), with two interfaces", "formula": "Sc40Y10Ge64O91Si24", "method": "A stack is periodic, with two abrupt interfaces on SiGe₃(001), and has no native oxide, interlayer, hydrogen or fixed charge. The insulator has just enough extra anions to take the electrons of the faces' cut bonds. The channel is an unstrained, ordered cell of eight atoms, and not a random alloy. The insulator was melted and quenched between the faces by the learned potential PET-MAD, with every mass set to 25 u, under restraints that keep the channel whole, its back bonds free of anions, the anions apart and the film unpolarised. Then r²SCAN relaxed it for up to about eight steps at one k-point, with the channel's inner planes held, and lined up the two sides by the potentials at their atoms. The insulator's edges are medians over 6 cells of the glass alone, which PET-MAD quenched and r²SCAN relaxed. They are from PBE0 with 1/ε∞ of exact exchange, in one snapshot of PET-MAD's zero-point and 300 K vibrations. The channel's edges are HSE06's at r²SCAN's lattice, with the valence edge raised as spin–orbit coupling raises r²SCAN's. The code is our DFT code, but for the channel's lattice and spin–orbit shift and the glass's ε∞, which are VASP's.", "check_against_measurements": {"summary": "This method failed its check, against internal photoemission from one group on 12 channels and photoemission from seven groups on silicon. Between channels, a change in the insulator's conduction edge over the channel's valence edge was 0.68 eV off (root mean square), where 0.5 was allowed and predicting no change gives 0.70. A change of insulator was 0.69 eV off for electrons, against 0.64, and 0.87 for holes, against 0.92. Without silica, both were about twice as far off as predicting no change. Against internal photoemission, the conduction edges of insulators other than silica lay 0.5 eV too low on silicon, on average, and 0.5 eV too high on germanium. Barriers for holes were 0.7 eV too high on average, and Al₂O₃'s and HfO₂'s on silicon 0.9 to 2.3 eV too high. Nine of the alloy channels weren't compared, SiGe among them. The channel's gap, which the barrier for electrons subtracts, is unchecked, as are the density, the permittivity and the bonds.", "properties": {}}, "caveats": ["The potential feels no long-range field, and it sets where the ions near the interface end up, and so the interface's dipole. Melting eight pairs again in r²SCAN moved their mean barriers by up to 0.7 eV, and the standard errors leave that out.", "A stack has a gap if r²SCAN gives it over 0.3 eV at its one k-point. The others are averaged in, and the mean is unsound if they are the majority.", "By our own rule, a cell is partly crystallised if its cations' strongest Bragg peak is over half a perfect crystal's. Glassy ones have 0.15 to 0.4 of it, and some lie between.", "The hybrid's gaps of these glasses can miss those of real films by about 2 eV either way. Silica's is 9.9 eV against a measured 8.9 (Afanas'ev and Stesmans, 2000)."], "this_stack": {"electron_barrier_ev": 2.324, "hole_barrier_ev": 2.813, "r2scan_gap_at_one_k_point_ev": 1.092}, "mean_of_all_stacks": {"electron_barrier_ev": 2.352, "hole_barrier_ev": 2.785, "percent_with_a_gap": 90.0}, "partly_crystallised": false, "strongest_bragg_peak_of_the_cations": 0.271, "mean_atom_of_the_channel_faces": {"bonds_to_insulator_anions": 2.062, "bonds_to_insulator_cations": 0.0, "bonds_along_the_face": 0.0, "share_with_under_four_bonds": 0.0}, "largest_force_left_ev_angstrom": 0.207, "quench_ps": 13.8, "structure_from_learned_potential": {"lattice_angstrom": [[11.229, 0.0, 0.0], [0.0, 11.229, 0.0], [0.0, 0.0, 32.393]], "sites_fractional": [["Ge", 0.9893, 0.9892, 0.4244], ["Ge", 0.2854, 0.2679, 0.4271], ["Ge", 0.9984, 0.4467, 0.44], ["Ge", 0.2633, 0.7557, 0.4329], ["Ge", 0.4724, 0.9736, 0.4394], ["Ge", 0.7705, 0.2463, 0.432], ["Ge", 0.4873, 0.4885, 0.4241], ["Ge", 0.7703, 0.7793, 0.4404], ["Ge", 0.3842, 0.114, 0.3884], ["Ge", 0.3701, 0.6265, 0.3853], ["Ge", 0.87, 0.1188, 0.3824], ["Ge", 0.8807, 0.6168, 0.4003], ["Si", 0.1317, 0.3691, 0.3877], ["Si", 0.1327, 0.8708, 0.3887], ["Si", 0.6333, 0.3693, 0.3898], ["Si", 0.6259, 0.8773, 0.3943], ["Si", 0.2488, 0.9996, 0.3468], ["Si", 0.2459, 0.4986, 0.3458], ["Si", 0.74, 0.9933, 0.3462], ["Si", 0.754, 0.5011, 0.3504], ["Ge", 0.0026, 0.2502, 0.3453], ["Ge", 0.9993, 0.7441, 0.35], ["Ge", 0.5062, 0.2485, 0.3468], ["Ge", 0.5052, 0.7545, 0.3478], ["Ge", 0.1264, 0.1236, 0.3033], ["Ge", 0.3736, 0.3764, 0.3033], ["Ge", 0.1264, 0.6236, 0.3033], ["Ge", 0.3736, 0.8764, 0.3033], ["Ge", 0.6264, 0.1236, 0.3033], ["Ge", 0.8736, 0.3764, 0.3033], ["Ge", 0.6264, 0.6236, 0.3033], ["Ge", 0.8736, 0.8764, 0.3033], ["Ge", 0.0014, 0.9986, 0.259], ["Ge", 0.2486, 0.2514, 0.259], ["Ge", 0.0014, 0.4986, 0.259], ["Ge", 0.2486, 0.7514, 0.259], ["Ge", 0.5014, 0.9986, 0.259], ["Ge", 0.7486, 0.2514, 0.259], ["Ge", 0.5014, 0.4986, 0.259], ["Ge", 0.7486, 0.7514, 0.259], ["Ge", 0.3736, 0.1236, 0.2157], ["Ge", 0.3736, 0.6236, 0.2157], ["Ge", 0.8736, 0.1236, 0.2157], ["Ge", 0.8736, 0.6236, 0.2157], ["Si", 0.1264, 0.3764, 0.2157], ["Si", 0.1264, 0.8764, 0.2157], ["Si", 0.6264, 0.3764, 0.2157], ["Si", 0.6264, 0.8764, 0.2157], ["Si", 0.2486, 0.9986, 0.1733], ["Si", 0.2486, 0.4986, 0.1733], ["Si", 0.7486, 0.9986, 0.1733], ["Si", 0.7486, 0.4986, 0.1733], ["Ge", 0.0014, 0.2514, 0.1733], ["Ge", 0.0014, 0.7514, 0.1733], ["Ge", 0.5014, 0.2514, 0.1733], ["Ge", 0.5014, 0.7514, 0.1733], ["Ge", 0.1264, 0.1236, 0.13], ["Ge", 0.3736, 0.3764, 0.13], ["Ge", 0.1264, 0.6236, 0.13], ["Ge", 0.3736, 0.8764, 0.13], ["Ge", 0.6264, 0.1236, 0.13], ["Ge", 0.8736, 0.3764, 0.13], ["Ge", 0.6264, 0.6236, 0.13], ["Ge", 0.8736, 0.8764, 0.13], ["Ge", 0.0008, 0.0004, 0.0826], ["Ge", 0.2463, 0.2523, 0.0837], ["Ge", 0.0068, 0.5002, 0.0852], ["Ge", 0.2447, 0.7518, 0.0857], ["Ge", 0.5033, 0.0001, 0.084], ["Ge", 0.7471, 0.252, 0.083], ["Ge", 0.5024, 0.5017, 0.0852], ["Ge", 0.745, 0.7542, 0.0843], ["Ge", 0.367, 0.1219, 0.0401], ["Ge", 0.3669, 0.6219, 0.0438], ["Ge", 0.8654, 0.1179, 0.037], ["Ge", 0.879, 0.6251, 0.0437], ["Si", 0.1364, 0.3888, 0.0388], ["Si", 0.133, 0.8779, 0.0395], ["Si", 0.633, 0.3916, 0.0397], ["Si", 0.6399, 0.8925, 0.0393], ["Si", 0.2731, 0.973, 0.9944], ["Si", 0.2837, 0.4849, 0.9935], ["Si", 0.8087, 0.9845, 0.9767], ["Si", 0.7798, 0.4993, 0.9958], ["Ge", 0.9846, 0.2791, 0.0023], ["Ge", 0.9961, 0.757, 0.9984], ["Ge", 0.492, 0.267, 0.0029], ["Ge", 0.4826, 0.7732, 0.008], ["Sc", 0.1575, 0.1792, 0.6095], ["O", 0.6725, 0.2596, 0.5747], ["O", 0.0309, 0.6896, 0.9497], ["O", 0.1104, 0.5805, 0.5702], ["O", 0.9445, 0.1615, 0.7766], ["O", 0.8858, 0.8631, 0.9806], ["O", 0.173, 0.2109, 0.8027], ["O", 0.529, 0.6903, 0.9633], ["Sc", 0.9874, 0.5301, 0.6969], ["O", 0.2179, 0.0154, 0.9505], ["Sc", 0.4821, 0.7337, 0.8443], ["Y", 0.5416, 0.2396, 0.7471], ["O", 0.5878, 0.428, 0.7388], ["Y", 0.4758, 0.5265, 0.9262], ["O", 0.5369, 0.5488, 0.47], ["Sc", 0.6166, 0.949, 0.5963], ["O", 0.5092, 0.8849, 0.8969], ["O", 0.9741, 0.2308, 0.8733], ["O", 0.1987, 0.1624, 0.5493], ["O", 0.1239, 0.5138, 0.7449], ["O", 0.5991, 0.6416, 0.8837], ["O", 0.8512, 0.4496, 0.8906], ["Y", 0.8494, 0.1824, 0.5939], ["Sc", 0.7064, 0.9711, 0.6849], ["O", 0.5772, 0.3909, 0.8924], ["Sc", 0.7935, 0.682, 0.6823], ["O", 0.1993, 0.6312, 0.8245], ["Y", 0.2682, 0.5227, 0.6129], ["O", 0.7276, 0.2125, 0.7359], ["O", 0.7222, 0.8246, 0.6531], ["Sc", 0.5637, 0.0657, 0.9191], ["O", 0.4887, 0.0458, 0.4875], ["Sc", 0.6627, 0.6791, 0.5414], ["O", 0.5599, 0.1873, 0.9628], ["O", 0.7485, 0.5991, 0.8131], ["O", 0.8785, 0.0725, 0.9431], ["O", 0.5038, 0.0847, 0.5751], ["O", 0.8905, 0.3336, 0.452], ["O", 0.4167, 0.3254, 0.8196], ["O", 0.1239, 0.991, 0.7137], ["Sc", 0.8557, 0.0408, 0.5036], ["O", 0.3668, 0.601, 0.8781], ["O", 0.139, 0.58, 0.6629], ["O", 0.8577, 0.3787, 0.9813], ["O", 0.865, 0.9867, 0.7199], ["O", 0.0317, 0.2493, 0.9512], ["O", 0.2283, 0.3364, 0.6248], ["O", 0.1946, 0.675, 0.472], ["Sc", 0.1748, 0.5511, 0.5153], ["O", 0.9814, 0.4321, 0.8035], ["Sc", 0.699, 0.4875, 0.8586], ["Sc", 0.7756, 0.069, 0.7708], ["O", 0.7614, 0.5859, 0.9559], ["O", 0.868, 0.5547, 0.6479], ["O", 0.8772, 0.9024, 0.4538], ["Sc", 0.0332, 0.0989, 0.8285], ["O", 0.5826, 0.1193, 0.8017], ["O", 0.1685, 0.7487, 0.7541], ["Sc", 0.0698, 0.0932, 0.9198], ["O", 0.9977, 0.1496, 0.636], ["Y", 0.9859, 0.1396, 0.703], ["Sc", 0.2854, 0.2373, 0.8513], ["Sc", 0.2977, 0.2815, 0.6791], ["O", 0.8039, 0.7827, 0.8869], ["O", 0.4524, 0.6073, 0.7998], ["Y", 0.83, 0.2661, 0.918], ["Sc", 0.614, 0.1537, 0.5293], ["Sc", 0.323, 0.9617, 0.8862], ["O", 0.1958, 0.0923, 0.8737], ["O", 0.9506, 0.1486, 0.5383], ["O", 0.0809, 0.4133, 0.4876], ["O", 0.3759, 0.883, 0.8241], ["O", 0.6072, 0.7976, 0.803], ["Sc", 0.4659, 0.4469, 0.5155], ["Sc", 0.0477, 0.6103, 0.7926], ["Y", 0.3474, 0.9647, 0.683], ["Sc", 0.7909, 0.7765, 0.8215], ["O", 0.9499, 0.7607, 0.7931], ["O", 0.2696, 0.1074, 0.6465], ["Sc", 0.0196, 0.8523, 0.7394], ["O", 0.5785, 0.7835, 0.5828], ["O", 0.2624, 0.554, 0.9505], ["Sc", 0.5614, 0.1994, 0.6283], ["Sc", 0.0888, 0.3392, 0.7616], ["O", 0.7039, 0.0923, 0.6371], ["Sc", 0.5159, 0.9612, 0.7858], ["O", 0.7398, 0.0236, 0.5502], ["O", 0.4636, 0.2116, 0.6845], ["O", 0.3662, 0.8616, 0.4539], ["O", 0.6023, 0.647, 0.6941], ["O", 0.1203, 0.9637, 0.7969], ["Y", 0.6167, 0.6105, 0.7626], ["Sc", 0.2115, 0.0777, 0.7593], ["Y", 0.7065, 0.4442, 0.5946], ["O", 0.6931, 0.3479, 0.8196], ["Sc", 0.2105, 0.8153, 0.8133], ["O", 0.9577, 0.7246, 0.703], ["O", 0.8162, 0.5546, 0.7306], ["O", 0.9869, 0.9916, 0.8778], ["O", 0.4489, 0.5854, 0.6314], ["Sc", 0.8969, 0.6337, 0.9128], ["O", 0.3519, 0.7658, 0.6824], ["O", 0.379, 0.0299, 0.7478], ["O", 0.8922, 0.3748, 0.5888], ["O", 0.5867, 0.5198, 0.5502], ["O", 0.5157, 0.9375, 0.6507], ["O", 0.3777, 0.3868, 0.4472], ["Sc", 0.8179, 0.9784, 0.8845], ["Sc", 0.2441, 0.6307, 0.7084], ["Sc", 0.0223, 0.4068, 0.8624], ["O", 0.1769, 0.2269, 0.7211], ["O", 0.7993, 0.9633, 0.8229], ["O", 0.5978, 0.3695, 0.6432], ["O", 0.0195, 0.0797, 0.4678], ["O", 0.3177, 0.4955, 0.5426], ["O", 0.4337, 0.1271, 0.8799], ["O", 0.3814, 0.8808, 0.9827], ["Sc", 0.3341, 0.5016, 0.828], ["O", 0.3424, 0.4574, 0.6947], ["Sc", 0.0845, 0.2158, 0.5042], ["O", 0.7137, 0.7589, 0.4891], ["Sc", 0.5153, 0.7443, 0.6485], ["Y", 0.8034, 0.3804, 0.7613], ["Sc", 0.3599, 0.1394, 0.5226], ["Sc", 0.9495, 0.542, 0.5927], ["Sc", 0.5687, 0.2478, 0.8488], ["O", 0.0296, 0.5892, 0.875], ["O", 0.7364, 0.1579, 0.4769], ["O", 0.6979, 0.947, 0.9442], ["Sc", 0.1894, 0.6496, 0.8969], ["O", 0.8057, 0.6098, 0.567], ["O", 0.2474, 0.1954, 0.4738], ["O", 0.2073, 0.3948, 0.8619], ["O", 0.963, 0.3493, 0.7172], ["Sc", 0.6353, 0.7761, 0.9228], ["O", 0.2175, 0.8175, 0.8802], ["O", 0.3957, 0.3918, 0.9796], ["O", 0.6975, 0.1388, 0.8871], ["O", 0.4727, 0.269, 0.52], ["Sc", 0.5154, 0.4829, 0.6803], ["O", 0.6301, 0.9741, 0.7393]]}, "structure_after_r2scan": {"lattice_angstrom": [[11.229, 0.0, 0.0], [0.0, 11.229, 0.0], [0.0, 0.0, 32.393]], "sites_fractional": [["Ge", 0.988, 0.9929, 0.4257], ["Ge", 0.2808, 0.2732, 0.4269], ["Ge", 0.9961, 0.4505, 0.4397], ["Ge", 0.2652, 0.7613, 0.4334], ["Ge", 0.471, 0.9806, 0.4399], ["Ge", 0.7699, 0.2508, 0.4324], ["Ge", 0.4856, 0.4897, 0.4245], ["Ge", 0.7694, 0.7843, 0.4411], ["Ge", 0.3804, 0.1181, 0.3891], ["Ge", 0.3703, 0.6288, 0.3858], ["Ge", 0.8697, 0.1215, 0.3834], ["Ge", 0.8786, 0.6214, 0.4015], ["Si", 0.1288, 0.3738, 0.3877], ["Si", 0.1318, 0.8742, 0.3901], ["Si", 0.6317, 0.3717, 0.3905], ["Si", 0.6253, 0.8808, 0.3954], ["Si", 0.2487, 0.0002, 0.3467], ["Si", 0.2469, 0.5008, 0.3455], ["Si", 0.7408, 0.9947, 0.3462], ["Si", 0.7543, 0.5018, 0.3502], ["Ge", 0.0029, 0.2513, 0.3451], ["Ge", 0.0002, 0.7458, 0.3502], ["Ge", 0.5063, 0.2487, 0.3469], ["Ge", 0.5058, 0.7562, 0.3477], ["Ge", 0.1264, 0.1236, 0.3033], ["Ge", 0.3736, 0.3764, 0.3033], ["Ge", 0.1264, 0.6236, 0.3033], ["Ge", 0.3736, 0.8764, 0.3033], ["Ge", 0.6264, 0.1236, 0.3033], ["Ge", 0.8736, 0.3764, 0.3033], ["Ge", 0.6264, 0.6236, 0.3033], ["Ge", 0.8736, 0.8764, 0.3033], ["Ge", 0.0014, 0.9986, 0.259], ["Ge", 0.2486, 0.2514, 0.259], ["Ge", 0.0014, 0.4986, 0.259], ["Ge", 0.2486, 0.7514, 0.259], ["Ge", 0.5014, 0.9986, 0.259], ["Ge", 0.7486, 0.2514, 0.259], ["Ge", 0.5014, 0.4986, 0.259], ["Ge", 0.7486, 0.7514, 0.259], ["Ge", 0.3736, 0.1236, 0.2157], ["Ge", 0.3736, 0.6236, 0.2157], ["Ge", 0.8736, 0.1236, 0.2157], ["Ge", 0.8736, 0.6236, 0.2157], ["Si", 0.1264, 0.3764, 0.2157], ["Si", 0.1264, 0.8764, 0.2157], ["Si", 0.6264, 0.3764, 0.2157], ["Si", 0.6264, 0.8764, 0.2157], ["Si", 0.2486, 0.9986, 0.1733], ["Si", 0.2486, 0.4986, 0.1733], ["Si", 0.7486, 0.9986, 0.1733], ["Si", 0.7486, 0.4986, 0.1733], ["Ge", 0.0014, 0.2514, 0.1733], ["Ge", 0.0014, 0.7514, 0.1733], ["Ge", 0.5014, 0.2514, 0.1733], ["Ge", 0.5014, 0.7514, 0.1733], ["Ge", 0.1264, 0.1236, 0.13], ["Ge", 0.3736, 0.3764, 0.13], ["Ge", 0.1264, 0.6236, 0.13], ["Ge", 0.3736, 0.8764, 0.13], ["Ge", 0.6264, 0.1236, 0.13], ["Ge", 0.8736, 0.3764, 0.13], ["Ge", 0.6264, 0.6236, 0.13], ["Ge", 0.8736, 0.8764, 0.13], ["Ge", 0.9977, 0.0026, 0.0837], ["Ge", 0.2455, 0.2506, 0.0847], ["Ge", 0.0057, 0.5, 0.0862], ["Ge", 0.2434, 0.7521, 0.0867], ["Ge", 0.5024, 0.0, 0.0838], ["Ge", 0.7475, 0.2508, 0.0838], ["Ge", 0.5024, 0.5006, 0.0866], ["Ge", 0.744, 0.755, 0.0846], ["Ge", 0.3629, 0.1192, 0.0403], ["Ge", 0.3659, 0.6197, 0.0461], ["Ge", 0.8616, 0.1166, 0.0373], ["Ge", 0.8752, 0.6222, 0.0448], ["Si", 0.1314, 0.3839, 0.0404], ["Si", 0.127, 0.8773, 0.0413], ["Si", 0.629, 0.387, 0.0411], ["Si", 0.6363, 0.8896, 0.0378], ["Si", 0.266, 0.9691, 0.9959], ["Si", 0.2806, 0.4806, 0.9986], ["Si", 0.7884, 0.9772, 0.98], ["Si", 0.7743, 0.4923, 0.9987], ["Ge", 0.9795, 0.2748, 0.0034], ["Ge", 0.9869, 0.7602, 0.0011], ["Ge", 0.4889, 0.263, 0.0045], ["Ge", 0.4777, 0.7679, 0.0088], ["Sc", 0.1574, 0.1812, 0.6089], ["O", 0.6698, 0.271, 0.5775], ["O", 0.0229, 0.695, 0.9525], ["O", 0.1154, 0.5886, 0.5696], ["O", 0.9365, 0.1554, 0.7779], ["O", 0.8731, 0.8596, 0.9828], ["O", 0.1612, 0.1956, 0.8024], ["O", 0.5168, 0.683, 0.9636], ["Sc", 0.9667, 0.4871, 0.6926], ["O", 0.2072, 0.0087, 0.9523], ["Sc", 0.4565, 0.7307, 0.8472], ["Y", 0.5187, 0.247, 0.7532], ["O", 0.5803, 0.4301, 0.7435], ["Y", 0.4556, 0.5205, 0.9258], ["O", 0.5349, 0.5528, 0.47], ["Sc", 0.5998, 0.9619, 0.5968], ["O", 0.4888, 0.8746, 0.8973], ["O", 0.9626, 0.2246, 0.8746], ["O", 0.195, 0.1678, 0.5488], ["O", 0.1022, 0.4915, 0.7381], ["O", 0.5769, 0.6328, 0.8842], ["O", 0.8332, 0.4449, 0.891], ["Y", 0.8463, 0.191, 0.5945], ["Sc", 0.6883, 0.9626, 0.6863], ["O", 0.5555, 0.3846, 0.8924], ["Sc", 0.7896, 0.6754, 0.6874], ["O", 0.1568, 0.6131, 0.8207], ["Y", 0.2716, 0.5268, 0.6127], ["O", 0.7028, 0.2079, 0.7418], ["O", 0.7054, 0.8112, 0.6586], ["Sc", 0.5477, 0.0573, 0.9208], ["O", 0.4852, 0.0554, 0.488], ["Sc", 0.6772, 0.6904, 0.5447], ["O", 0.5538, 0.1833, 0.9637], ["O", 0.7239, 0.5889, 0.8115], ["O", 0.8578, 0.0682, 0.9462], ["O", 0.4953, 0.0975, 0.5757], ["O", 0.8905, 0.3367, 0.453], ["O", 0.4069, 0.307, 0.8162], ["O", 0.1161, 0.9809, 0.7119], ["Sc", 0.8493, 0.0467, 0.5044], ["O", 0.337, 0.5985, 0.88], ["O", 0.1033, 0.5607, 0.6548], ["O", 0.8527, 0.3741, 0.983], ["O", 0.8518, 0.9858, 0.7202], ["O", 0.0232, 0.2422, 0.9525], ["O", 0.2269, 0.339, 0.6237], ["O", 0.1979, 0.6847, 0.4738], ["Sc", 0.179, 0.5567, 0.5153], ["O", 0.9662, 0.4249, 0.8037], ["Sc", 0.6803, 0.4796, 0.8592], ["Sc", 0.7595, 0.0623, 0.7718], ["O", 0.7532, 0.5789, 0.9591], ["O", 0.8442, 0.5489, 0.6497], ["O", 0.8743, 0.9076, 0.4545], ["Sc", 0.0222, 0.0867, 0.8293], ["O", 0.5627, 0.1068, 0.803], ["O", 0.1475, 0.7347, 0.752], ["Sc", 0.0588, 0.0878, 0.9208], ["O", 0.9966, 0.149, 0.6346], ["Y", 0.9775, 0.1272, 0.7004], ["Sc", 0.2756, 0.2267, 0.8497], ["Sc", 0.2829, 0.2882, 0.6798], ["O", 0.7892, 0.7692, 0.8875], ["O", 0.4186, 0.6083, 0.8019], ["Y", 0.8185, 0.2575, 0.9185], ["Sc", 0.6103, 0.1665, 0.5306], ["Sc", 0.3066, 0.9525, 0.8839], ["O", 0.1813, 0.084, 0.8739], ["O", 0.943, 0.1585, 0.5386], ["O", 0.0795, 0.4224, 0.487], ["O", 0.3513, 0.8764, 0.8241], ["O", 0.5847, 0.7905, 0.8069], ["Sc", 0.4751, 0.4599, 0.5184], ["Sc", 0.0155, 0.5991, 0.7798], ["Y", 0.3216, 0.9457, 0.6796], ["Sc", 0.7721, 0.7694, 0.8219], ["O", 0.9264, 0.7541, 0.7913], ["O", 0.2668, 0.111, 0.6482], ["Sc", 0.0031, 0.8516, 0.7392], ["O", 0.5798, 0.7904, 0.585], ["O", 0.2547, 0.5519, 0.9562], ["Sc", 0.5642, 0.2172, 0.631], ["Sc", 0.063, 0.3161, 0.7634], ["O", 0.6911, 0.0911, 0.6387], ["Sc", 0.4978, 0.9521, 0.7851], ["O", 0.7317, 0.0334, 0.5514], ["O", 0.4562, 0.2547, 0.6863], ["O", 0.3684, 0.8663, 0.4546], ["O", 0.5904, 0.6393, 0.6984], ["O", 0.1038, 0.9506, 0.7957], ["Y", 0.5802, 0.6143, 0.7661], ["Sc", 0.2006, 0.0653, 0.758], ["Y", 0.7169, 0.4589, 0.5985], ["O", 0.6807, 0.3354, 0.8225], ["Sc", 0.1847, 0.7964, 0.8132], ["O", 0.9497, 0.7343, 0.7003], ["O", 0.8415, 0.5462, 0.7339], ["O", 0.9719, 0.9856, 0.8802], ["O", 0.4655, 0.5726, 0.6298], ["Sc", 0.8842, 0.6239, 0.9162], ["O", 0.3223, 0.7469, 0.6735], ["O", 0.3658, 0.0144, 0.744], ["O", 0.9013, 0.3832, 0.5932], ["O", 0.6018, 0.5319, 0.5508], ["O", 0.5025, 0.9306, 0.6528], ["O", 0.3734, 0.3905, 0.4466], ["Sc", 0.8031, 0.9686, 0.8865], ["Sc", 0.2093, 0.6224, 0.7026], ["Sc", 0.0101, 0.4019, 0.8628], ["O", 0.1641, 0.2197, 0.7217], ["O", 0.784, 0.9554, 0.825], ["O", 0.6235, 0.3738, 0.649], ["O", 0.0147, 0.082, 0.4699], ["O", 0.3226, 0.5035, 0.5441], ["O", 0.4194, 0.1189, 0.8816], ["O", 0.3742, 0.8764, 0.9853], ["Sc", 0.2946, 0.5046, 0.8293], ["O", 0.3233, 0.4729, 0.6904], ["Sc", 0.0786, 0.222, 0.504], ["O", 0.7173, 0.7653, 0.4905], ["Sc", 0.5193, 0.7372, 0.6474], ["Y", 0.782, 0.3778, 0.7638], ["Sc", 0.3571, 0.1517, 0.5218], ["Sc", 0.964, 0.5529, 0.5993], ["Sc", 0.5551, 0.2356, 0.8505], ["O", 0.0281, 0.5666, 0.8883], ["O", 0.7329, 0.1669, 0.4781], ["O", 0.6821, 0.9364, 0.9447], ["Sc", 0.1699, 0.6519, 0.9084], ["O", 0.8203, 0.6234, 0.5712], ["O", 0.242, 0.2034, 0.474], ["O", 0.194, 0.379, 0.8612], ["O", 0.938, 0.3222, 0.7167], ["Sc", 0.6192, 0.7681, 0.9222], ["O", 0.1986, 0.8087, 0.8806], ["O", 0.3903, 0.3885, 0.9827], ["O", 0.6819, 0.1297, 0.8886], ["O", 0.472, 0.2812, 0.5207], ["Sc", 0.5092, 0.4732, 0.6817], ["O", 0.6251, 0.9542, 0.7427]]}, "definitions": "The barrier for holes is the channel's valence edge less the insulator's, and that for electrons is the insulator's conduction edge less the channel's. By our own rule, the glass's valence edge passes over one filled level for every 20 anions, which in oxides usually puts it 0.2 to 0.7 eV under the highest, and with nitrogen can put it further. Its conduction edge passes over up to as many empty levels that are spread over fewer than ten atoms.", "run_times": ["r²SCAN and HSE06 on the channel's crystal in our DFT code (8 atoms): 227 s on 16 vCPUs (AMD EPYC).", "melt, quench and vibrations of the glass with PET-MAD, 6 runs (100 atoms): 1,062 to 2,041 s each on 4 vCPUs (AMD EPYC, Intel Xeon).", "r²SCAN relaxation of the glass in our DFT code, 6 runs (100 atoms): 71 to 405 s each on 16 vCPUs (AMD EPYC, Intel Xeon).", "levels of the glass in our DFT code, once with HSE06 and twice with dielectric-dependent PBE0, 6 runs (100 atoms): 217 to 459 s each on 16 vCPUs (AMD EPYC, Intel Xeon).", "melt and quench of the insulator on the channel with PET-MAD, 10 runs (229 atoms): 816 to 1,332 s each on 16 vCPUs (AMD EPYC, Intel Xeon).", "r²SCAN relaxation of the stack in our DFT code, 10 runs (229 atoms): 188 to 735 s each on 16 vCPUs (AMD EPYC, Intel Xeon)."]}